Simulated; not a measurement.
{"formula": "Mg2CrIr5B2", "space_group": "P4/mbm", "property": "orbital make-up of the electronic states", "method": {"name": "r²SCAN, with Löwdin's projections of the states", "program": "our DFT code", "known_error": "In our tests on 61 crystals, our DFT code and VASP agreed within 0.05 eV on a centre and 1 point on a share nine times in ten, but another choice of orbitals often changes a share by 10 to 60% of itself, and typically moves a centre by 0.1 eV, or by 0.3 for an early metal's d and 0.7 for a metal's p."}, "notes": ["Our DFT code projects the states on free atoms' orbitals, made orthogonal by Löwdin's method, and our own script averages over energy, so counts and shares are approximate.", "A shell's centre is the mean energy of the middle 80% of its filled states, over all its element's atoms, and its marks are the means around their 10% and 90% points. Its count includes its share of the bonds, so a formally empty shell has one too.", "Energies are from the Fermi level, and states are counted down to −12 eV, or −17 for Cr 3d and B 2p. A shell may have gaps between its marks, so its centre is a mean and needn't be a level. Weight in a distant band can pull a mark far out, and the centre too.", "Densities of states are of both spins, and are converged to about 5%, except beside narrow peaks and in dips. Those at the Fermi level are averaged over about 0.1 eV, so beside a steep edge they take in its tail.", "The rest of the states lies in shells that aren't named, such as most elements' outer s, or in no orbital, as between the atoms. Most metals' empty p shells aren't projected on, so their neighbours' counts and shares take in part of that weight.", "These states are calculated without spin–orbit coupling, which would split Ir 5d.", "The remaining notes are on the crystal's structure and ground state.", "r²SCAN can give a metal moments that are too large, or that the real one lacks, and can choose the wrong order."], "values": {"filled_shells": {"Cr 3d": {"electrons_per_atom": 4.9, "centre_eV": -2.19, "lower_mark_eV": -4.7, "upper_mark_eV": -0.4}, "Ir 5d": {"electrons_per_atom": 8.1, "centre_eV": -3.25, "lower_mark_eV": -6.2, "upper_mark_eV": -1.0}, "B 2p": {"electrons_per_atom": 2.6, "centre_eV": -5.34, "lower_mark_eV": -7.8, "upper_mark_eV": -1.5}}, "states_at_the_fermi_level_per_eV_per_atom": 0.2, "mean_states_per_eV_per_atom_in_ranges_from_the_fermi_level": {"−1.5 to 0 eV": 0.74, "−0.3 to 0 eV": 0.31, "0 to 0.3 eV": 0.2, "0 to 1.5 eV": 0.32}, "shares_at_the_fermi_level_percent": {"Ir 5d": 46, "Cr 3d": 17, "B 2p": 12, "the rest": 24}, "states_at_the_fermi_level_per_eV_per_atom_of_its_element": {"Cr 3d": 0.35, "Ir 5d": 0.19, "B 2p": 0.12}}, "structure": {"cell": {"a": 9.431, "c": 2.91}, "sites": [["Mg", "4g", 0.1771, 0.6771, 0], ["Cr", "2a", 0, 0, 0], ["Ir", "2c", 0, 0.5, 0.5], ["Ir", "8j", 0.0711, 0.2155, 0.5], ["B", "4g", 0.3755, 0.8755, 0]], "relaxed_in": "r²SCAN", "starting_structure": "a calculated one from the Materials Project"}, "ground_state": {"method": "r²SCAN", "program": "our DFT code", "energy_above_hull_meV_per_atom": 0, "magnetic_order": "antiferromagnetic"}, "notes_on_the_results": {"notes": ["Within 1.5 eV of the Fermi level the density of states, per eV and atom and averaged over about 0.1 eV, is highest (0.99) at −1.45 eV. Within 1.5 eV of the Fermi level it is lowest (0.13) at +0.80 eV."]}, "run_times": {"this_property": ["Our DFT code, r²SCAN single point with density of states (40 atoms, 96 k-points, 539-point k-mesh for the density of states, spin-polarised): 6.0 min on 16 vCPUs (AMD EPYC)."]}}